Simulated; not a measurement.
{"reaction": "[Cd(H₂O)₇]²⁺ + HO₂⁻ ⇌ [Cd(HO₂)(H₂O)₅]⁺ + 2 H₂O", "what": "Binding of HO₂⁻, to give Cd(II) with 1 × peroxide, at a net charge of +1", "ligand": {"name": "peroxide", "as_a_neutral_molecule": "H₂O₂", "SMILES_without_its_movable_protons,_and_with_its_donors_numbered": "[O-:1][O-:2]"}, "about": "An equilibrium in water at 25 °C and infinite dilution, of the sort that decides what wet etches, cleans and polishes dissolve and keep in solution. A complex here has one central atom, and is given in its lowest form found, with whatever number of bound waters that has. Ions and ligands are crossed to fill series, so many of these species would really precipitate, polymerise or react further, or form too slowly to be seen, and none of that is considered.", "series": ["Binding of HO₂⁻, to give M(II) with 1 × peroxide, at a net charge of +1", "Binding of L, with a charge of −1, to give Cd(II) with 1 × L, at a net charge of +1", "Binding of HO₂⁻, to give Cd(II) with n × peroxide, at a net charge of +2 − n"], "method": {"solvent": "There are two models of the water, both inside a continuum. The fuller one gives each solute 12 explicit outer waters, beyond any that are bound to its centre. The other has no outer waters. The continuum has no hydrogen bonds, and hydrates small or highly charged ions too weakly, so without outer waters a reaction that neutralises charge is often too favourable by many powers of ten.", "structures": "The learned potential OrbMol-v2, with a cheap continuum and corrections from DFT, searched the number of bound waters, the donors, the protons' places, the shape and the conformation. The lowest forms were then relaxed in B3LYP-D4 by PySCF, in C-PCM water with SMD's radii, with def2-SVP on H to F, def2-TZVP on heavier atoms (less the main groups' f functions), and diffuse functions on N, chalcogens and halogens. They were ranked by their free energy in ωB97M-V, the main method, less 8 kJ/mol for each bound water, which is our estimate of its gain from outer waters. The lowest was given outer waters, as were any close second and any likely form with one or two more bound waters, which may last only among outer ones. The lowest of those was then taken, by that method and the potential's vibrations, or by DFT's own where those were in doubt. It's used in every method. The model with no outer waters uses the form from which that cluster was begun, which needn't be its own lowest. Except under its clusters, a species is described below as it is with no outer waters.", "outer_waters": "The learned potential searched about 250 arrangements of the outer waters on that form, and B3LYP-D4 relaxed the whole of the likeliest cluster in which the solute keeps its protons and ligands. Its vibrations are from one-sided differences of DFT's forces, less the potential's estimate of their anharmonic error. A solute X has the chemical potential of X(H₂O)₁₂, less that of (H₂O)₁₂ at a twelfth of the liquid's concentration. One minimum so stands for the liquid's many arrangements. Bound waters may come off as it relaxes, which leaves more than 12 outer ones, and those further ones are subtracted at water's own chemical potential. The solute's conformation isn't searched again among the waters, so it may keep an inner hydrogen bond that they would really open. A free ligand, or an ion with only water's ligands, usually has the mean of two or three independent searches. Any CCSD(T) value with outer waters is ωB97M-V's, plus what CCSD(T) changes in the reaction without them, in which each proton is for this counted as H₃O⁺ less H₂O. There is none if a species has another form among the waters.", "free_energies": "All methods share the terms for nuclear motion: a rigid rotor with B3LYP-D4's unscaled harmonic vibrations, from differences of its forces, with Grimme's free-rotor entropy for modes under about 100 cm⁻¹. Small imaginary wavenumbers, which waters' nearly free turns often give, count as real. The terms include the spin's multiplicity and the symmetry number, which for a complex and its clusters is that of its donors on the nearest ideal polyhedron, halved if it's chiral and its ligand isn't. A linear complex has the whole molecule's, if that is larger. Other forms, conformers and orbital degeneracy aren't counted. Solutes are at 1 mol/L, and water is the pure liquid.", "energies": "Final energies are single points by PySCF, in the def2-TZVPD basis with density fitting, in SMD's continuum of water at 25 °C, with SMD18's radii for Br and I and at least 2 Å for each metal. Elements past Kr have def2's scalar-relativistic core potentials, and there is no other relativity, no spin–orbit coupling and no counterpoise correction. The second continuum is C-PCM, with 1.2 times the van der Waals radii (1.32 Å for H, and at least 2.4 Å for metals) and no surface tensions. The values in a vacuum are on the same structures. There most ions with two or more negative charges don't bind their last electrons, which only the basis holds in. CCSD(T) is a composite estimate of its basis limit in a vacuum, with ωB97M-V's solvation energy added: Hartree–Fock in quadruple zeta, MP2's correlation extrapolated from triple and quadruple zeta (both by PySCF), and Psi4's DLPNO-CCSD(T) less its local MP2 in triple zeta, with its normal cut-offs, but for a tight one on pairs and looser ones on triples. The bases are jun-cc-pV(n+d)Z for H, B to F and Al to Cl, cc-pwCVnZ for the d block, and aug-cc-pwCVnZ less its highest diffuse shell for the heavier p block, with core potentials from Cu on. The d block's outer cores and the heavier p block's d shells are correlated, and other cores are frozen. On 14 small reactions of ours, the local approximation was 0.014 eV (0.6% of their mean size) from canonical CCSD(T) on average, and at most 0.04 eV (3%), and bound every complex a little too weakly.", "water": "With outer waters, a water molecule's chemical potential is the step from (H₂O)₁₂ to (H₂O)₁₃, by the means of about 16 searches of each. Without them, it's that of one molecule in the continuum, at 55.34 mol/L.", "properties": "Charges, spins and Wiberg's bond orders are of ωB97M-V's orbitals in SMD, in intrinsic atomic orbitals that are built on the free atoms' Hartree–Fock orbitals. The frontier levels are that calculation's too, where the lowest empty one is often a diffuse state, and the dipole is about the centre of mass.", "tests": "Of 464 species that were searched again with twice the starts, 13 came out over 14 kJ/mol lower with outer waters, which is 2.5 powers of ten in a constant, and 13 as much higher. The largest fall was 25 kJ/mol. Of 925 searches of outer waters on ions that had several, 1 ended over 25 kJ/mol above their middle one, or the lower of two. Such a stray is left out, but wouldn't be noticed in a complex with a ligand, which nearly always has only one. In 189 reactions with no outer waters, ωB97M-V/def2-QZVPPD was 2.9 kJ/mol from the main method on average (4.2% of their free energies' mean size). In 189 reactions with no outer waters, ωB97M-V by Psi4 was 0.9 kJ/mol from the main method on average (1.3% of their free energies' mean size).", "runs": "The runs below include those on rival forms, whose warnings needn't apply to the forms that are used."}, "doubts": ["Some of these results are doubtful; see the notes after them."], "results": [{"model": "with 12 outer waters", "equation": "[Cd(H₂O)₇]²⁺ + HO₂⁻ ⇌ [Cd(HO₂)(H₂O)₅]⁺ + 2 H₂O", "known_error": "Against 553 binding constants that were measured, or follow from measured constants, ωB97M-V's values with 12 outer waters were 2.5 powers of ten off on average (50% of their mean size), with a mean error of +1.8. The other methods' average misses were: PBE0-D3(BJ) 3.3, r²SCAN-D4 2.9, CCSD(T) 2.5 (on 131). Between like-charged cases that differ only in the ion or the ligand, the 2741 changes were off by 67% of their measured mean size, and 92% of the 1754 of a power of ten or more had the right sign. Within one oxidation state, the 2708 changes were off by 67% of their measured mean size, and 92% of the 1736 of a power of ten or more had the right sign. The check of ωB97M-V, whose marks were 2 powers of ten, 50% and 85%, was missed. For the 172 with a ligand that we class, like this one, as binding by two donors, the mean error was +2.3, with a standard deviation of 1.8. For the 137 with this case's charges, the mean error was +1.3, with a standard deviation of 2.0. For the 25 with this ion, the mean error was +1.1, with a standard deviation of 2.6. Too few have this ligand to give an error for those.", "scatter": "Independent searches of one solute's outer waters scatter by about 6 kJ/mol, which here is a standard deviation of about 1.4 in the value.", "log₁₀ K of binding": {"ωB97M-V": 3.6, "PBE0-D3(BJ)": 5.6, "r²SCAN-D4": 3.9, "CCSD(T)": 5.3}, "agreement": "The 4 methods agree in sign, and span 2.0, or 56% of ωB97M-V's value. They share the structures and the model of the water, whose errors aren't in that spread."}, {"model": "with no outer waters", "equation": "[Cd(H₂O)₇]²⁺ + HO₂⁻ ⇌ [Cd(HO₂)(H₂O)₅]⁺ + 2 H₂O", "known_error": "Against 553 binding constants that were measured, or follow from measured constants, ωB97M-V's values with no outer waters were 9.3 powers of ten off on average (185% of their mean size), with a mean error of +9.3. The other methods' average misses were: PBE0-D3(BJ) 10.0, r²SCAN-D4 10.1, LC-ωPBE-D3(BJ) 10.4, CCSD(T) 9.1 (on 188). Between like-charged cases that differ only in the ion or the ligand, the 2741 changes were off by 121% of their measured mean size, and 93% of the 1754 of a power of ten or more had the right sign. Within one oxidation state, the 2708 changes were off by 120% of their measured mean size, and 93% of the 1736 of a power of ten or more had the right sign. The check of ωB97M-V, whose marks were 2 powers of ten, 50% and 85%, was missed. For the 172 with a ligand that we class, like this one, as binding by two donors, the mean error was +9.8, with a standard deviation of 4.6. For the 137 with this case's charges, the mean error was +7.7, with a standard deviation of 4.2. For the 25 with this ion, the mean error was +6.9, with a standard deviation of 4.5. Too few have this ligand to give an error for those.", "log₁₀ K of binding": {"ωB97M-V": 9.7, "PBE0-D3(BJ)": 11.1, "r²SCAN-D4": 10.7, "LC-ωPBE-D3(BJ)": 10.6, "CCSD(T)": 11.4}, "agreement": "The 5 methods agree in sign, and span 1.7, or 18% of ωB97M-V's value. They share the structures and the model of the water, whose errors aren't in that spread.", "in_another_continuum": {"ωB97M-V in C-PCM": 16.2}}], "free_energy's_parts_kJ_per_mol": {"ωB97M-V energy in a vacuum": -888.4, "ωB97M-V SMD solvation": 840.5, "B3LYP-D4 nuclear motion, with spin and symmetry": -7.5, "total with no outer waters": -55.4, "ωB97M-V change to the model with outer waters": 34.6, "total with 12 outer waters": -20.8}, "species": [{"species": "[Cd(H₂O)₇]²⁺", "spin": "singlet", "coordination_number": 7, "shape": "capped trigonal prismatic", "bonds_to_the_centre": [{"donor": "H₂O", "B3LYP-D4_lengths_Å": [2.363, 2.377, 2.39, 2.394, 2.402, 2.414, 2.434], "ωB97M-V_bond_orders": [0.1, 0.1, 0.09, 0.09, 0.09, 0.09, 0.08]}], "ωB97M-V_charges_e": {"Cd": 1.61, "H₂O, on average": 0.06}, "most_positive_proton": {"on": "O", "ωB97M-V_charge_e": 0.429, "B3LYP-D4_bond_length_Å": 0.971}, "ωB97M-V_levels_eV": {"highest filled": -11.826, "lowest empty": 0.205}, "ωB97M-V_dipole_D": 5.0, "ωB97M-V_SMD_solvation_energy_kJ_per_mol": -905.4, "CCSD_T1_diagnostic": 0.0099, "B3LYP-D4_zero_point_energy_kJ_per_mol": 440.9, "B3LYP-D4_symmetric_stretch_of_the_bonds_to_the_centre_cm⁻¹": 290, "symmetry_number": 2, "searched": {"relaxations by the learned potential": 264, "constitutions ranked by DFT": 12, "forms that DFT began to relax": 7}, "other_forms": [{"form": "[Cd(H₂O)₆]²⁺", "spin": "singlet", "shape": "octahedral", "donors": {"H₂O": 6}, "free_energy_above_it_with_no_outer_waters_kJ_per_mol": {"ωB97M-V": -4.4, "PBE0-D3(BJ)": -9.8, "r²SCAN-D4": -1.4, "LC-ωPBE-D3(BJ)": -11.4}}, {"form": "[Cd(H₂O)₅]²⁺", "spin": "singlet", "shape": "trigonal bipyramidal", "donors": {"H₂O": 5}, "free_energy_above_it_with_no_outer_waters_kJ_per_mol": {"ωB97M-V": 10.3, "PBE0-D3(BJ)": 2.7, "r²SCAN-D4": 17.3, "LC-ωPBE-D3(BJ)": -0.6}}], "forms_compared_with_outer_waters": {"about": "Each is from its own search, and as DFT left it. Their free energies are by ωB97M-V and the learned potential's vibrations, and are unsure by about 10 kJ/mol. ", "forms": [{"form": "[Cd(H₂O)₇]²⁺", "spin": "singlet", "shape": "capped trigonal prismatic", "donors": {"H₂O": 7}, "free_energy_kJ_per_mol": 0}, {"form": "[Cd(H₂O)₆]²⁺", "spin": "singlet", "shape": "octahedral", "donors": {"H₂O": 6}, "free_energy_kJ_per_mol": 0}]}, "its_clusters_with_outer_waters": [{"hydrogen_bonds_given_to_the_outer_waters": 13, "hydrogen_bonds_taken_from_them": 3, "ωB97M-V_charge_on_them_e": 0.59, "B3LYP-D4_bonds_to_the_centre_Å": {"H₂O": [2.393, 2.398, 2.408, 2.408, 2.417, 2.456, 2.457]}, "ωB97M-V_chemical_potential_less_that_with_no_outer_waters_kJ_per_mol": -9.7}, {"hydrogen_bonds_given_to_the_outer_waters": 14, "hydrogen_bonds_taken_from_them": 4, "ωB97M-V_charge_on_them_e": 0.58, "B3LYP-D4_bonds_to_the_centre_Å": {"H₂O": [2.386, 2.4, 2.403, 2.42, 2.434, 2.437, 2.493]}, "ωB97M-V_chemical_potential_less_that_with_no_outer_waters_kJ_per_mol": -15.1}]}, {"species": "HO₂⁻", "spin": "singlet", "the_ligands'_movable_protons_are_on": {"O": 1}, "most_positive_proton": {"on": "O", "ωB97M-V_charge_e": 0.394, "B3LYP-D4_bond_length_Å": 0.971}, "ωB97M-V_most_negative_donor's_charge_e": -0.85, "ωB97M-V_levels_eV": {"highest filled": -8.121, "lowest empty": 1.699}, "ωB97M-V_dipole_D": 3.72, "ωB97M-V_SMD_solvation_energy_kJ_per_mol": -365.7, "CCSD_T1_diagnostic": 0.021, "B3LYP-D4_zero_point_energy_kJ_per_mol": 34.9, "symmetry_number": 1, "searched": {"relaxations by the learned potential": 88, "constitutions ranked by DFT": 1, "forms that DFT began to relax": 3}, "its_clusters_with_outer_waters": [{"hydrogen_bonds_given_to_the_outer_waters": 1, "hydrogen_bonds_taken_from_them": 5, "ωB97M-V_charge_on_them_e": -0.4, "ωB97M-V_chemical_potential_less_that_with_no_outer_waters_kJ_per_mol": -34.4}, {"hydrogen_bonds_given_to_the_outer_waters": 1, "hydrogen_bonds_taken_from_them": 5, "ωB97M-V_charge_on_them_e": -0.4, "ωB97M-V_chemical_potential_less_that_with_no_outer_waters_kJ_per_mol": -32.3}, {"hydrogen_bonds_given_to_the_outer_waters": 1, "hydrogen_bonds_taken_from_them": 4, "ωB97M-V_charge_on_them_e": -0.36, "ωB97M-V_chemical_potential_less_that_with_no_outer_waters_kJ_per_mol": -36.6}]}, {"species": "[Cd(HO₂)(H₂O)₅]⁺", "spin": "singlet", "coordination_number": 6, "shape": "octahedral", "opposite_each_other": ["H₂O and H₂O", "H₂O and H₂O", "H₂O and O of HO₂"], "bonds_to_the_centre": [{"donor": "O of HO₂", "B3LYP-D4_lengths_Å": [2.213], "ωB97M-V_bond_orders": [0.2]}, {"donor": "H₂O", "B3LYP-D4_lengths_Å": [2.346, 2.362, 2.386, 2.388, 2.401], "ωB97M-V_bond_orders": [0.1, 0.1, 0.09, 0.09, 0.09]}], "ωB97M-V_charges_e": {"Cd": 1.58, "HO₂": -0.8, "H₂O, on average": 0.04}, "the_ligands'_movable_protons_are_on": {"O": 1}, "most_positive_proton": {"on": "O", "ωB97M-V_charge_e": 0.432, "B3LYP-D4_bond_length_Å": 0.971}, "ωB97M-V_levels_eV": {"highest filled": -9.189, "lowest empty": 0.36}, "ωB97M-V_dipole_D": 7.43, "ωB97M-V_SMD_solvation_energy_kJ_per_mol": -369.0, "CCSD_T1_diagnostic": 0.0125, "B3LYP-D4_zero_point_energy_kJ_per_mol": 356.8, "symmetry_number": 4, "searched": {"relaxations by the learned potential": 396, "constitutions ranked by DFT": 35, "forms that DFT began to relax": 11}, "other_forms": [{"form": "[Cd(H₂O₂)(OH)(H₂O)₄]⁺", "spin": "singlet", "shape": "octahedral", "donors": {"OH of H₂O₂": 1, "OH": 1, "H₂O": 4}, "the_ligands'_movable_protons_are_on": {"O": 1, "O, bound to the centre": 1}, "free_energy_above_it_with_no_outer_waters_kJ_per_mol": {"ωB97M-V": -0.9, "PBE0-D3(BJ)": -4.3, "r²SCAN-D4": -3.0, "LC-ωPBE-D3(BJ)": -4.1}}, {"form": "[Cd(HO₂)(H₂O)₄]⁺", "spin": "singlet", "shape": "trigonal bipyramidal", "donors": {"O of HO₂": 1, "H₂O": 4}, "the_ligands'_movable_protons_are_on": {"O": 1}, "free_energy_above_it_with_no_outer_waters_kJ_per_mol": {"ωB97M-V": 6.3, "PBE0-D3(BJ)": 2.9, "r²SCAN-D4": 9.2, "LC-ωPBE-D3(BJ)": 1.8}}], "B3LYP-D4_harmonic_wavenumbers_cm⁻¹": "104i 26 36 40 45 54 67 70 75 79 88 96 99 149 197 202 248 251 251 271 286 377 387 388 390 405 412 460 479 490 492 512 818 897 1272 1572 1573 1576 1577 1581 3389 3738 3750 3752 3753 3754 3805 3826 3827 3829 3831", "B3LYP-D4_atoms_Å": "Cd 0.000 0.000 0.000; O -2.282 -0.695 1.872; O -0.929 -1.201 1.610; O 0.752 1.406 -1.722; O 1.982 -1.252 -0.292; O 1.289 1.412 1.432; O -1.974 1.357 0.158; O -0.913 -1.254 -1.813; H -1.318 -0.681 -2.484; H -2.347 0.770 0.861; H 2.505 -1.310 0.524; H 0.459 2.324 -1.604; H 0.994 1.324 2.353; H -2.851 -1.379 1.479; H -1.632 -1.833 -1.512; H 1.800 -2.173 -0.540; H 1.161 2.351 1.217; H 1.721 1.453 -1.747; H -1.798 2.206 0.594", "forms_compared_with_outer_waters": {"about": "Each is from its own search, and as DFT left it. Their free energies are by ωB97M-V and the learned potential's vibrations, and are unsure by about 10 kJ/mol. ", "forms": [{"form": "[Cd(HO₂)(H₂O)₅]⁺", "spin": "singlet", "shape": "octahedral", "donors": {"O of HO₂": 1, "H₂O": 5}, "the_ligands'_movable_protons_are_on": {"O": 1}, "free_energy_kJ_per_mol": 0}, {"form": "[Cd(H₂O₂)(OH)(H₂O)₄]⁺", "spin": "singlet", "shape": "octahedral", "donors": {"OH of H₂O₂": 1, "OH": 1, "H₂O": 4}, "the_ligands'_movable_protons_are_on": {"O": 1, "O, bound to the centre": 1}, "free_energy_kJ_per_mol": 14}, {"form": "[Cd(H₂O₂)(OH)(H₂O)₅]⁺", "spin": "singlet", "shape": "capped octahedral", "donors": {"OH of H₂O₂": 1, "OH": 1, "H₂O": 5}, "the_ligands'_movable_protons_are_on": {"O": 1, "O, bound to the centre": 1}, "free_energy_kJ_per_mol": 25}]}, "its_clusters_with_outer_waters": [{"hydrogen_bonds_given_to_the_outer_waters": 10, "hydrogen_bonds_taken_from_them": 4, "ωB97M-V_charge_on_them_e": 0.32, "B3LYP-D4_bonds_to_the_centre_Å": {"O of HO₂": [2.277], "H₂O": [2.304, 2.363, 2.364, 2.375, 2.434]}, "ωB97M-V_chemical_potential_less_that_with_no_outer_waters_kJ_per_mol": -30.3}], "the_first_cluster's_B3LYP-D4_atoms_Å": "Cd 0.000 0.000 0.000; O -2.263 -0.583 2.051; O -0.852 -0.915 1.904; O 1.062 0.565 -1.965; O 1.414 -1.906 -0.103; O 1.510 1.501 1.025; O -1.795 1.571 0.485; O -1.586 -0.961 -1.466; H -2.095 -0.203 -1.824; H -2.217 0.943 1.121; H 2.197 -1.594 0.414; H 0.787 1.474 -2.251; H 1.259 1.744 1.952; H -2.691 -1.258 1.464; H -2.212 -1.503 -0.927; H 0.966 -2.598 0.430; H 1.465 2.352 0.528; H 2.041 0.560 -1.842; H -1.514 2.357 1.016; O 0.365 -0.389 4.116; H -0.161 -0.703 4.866; H -0.164 -0.617 3.275; O 0.745 2.200 3.560; H 1.444 2.577 4.115; H 0.574 1.282 3.907; O 3.383 -0.533 1.225; H 2.823 0.276 1.208; H 3.310 -0.863 2.154; O -2.973 -2.530 0.282; H -3.807 -3.044 0.161; H -2.277 -3.161 0.557; O -0.031 2.968 -2.579; H -0.946 2.625 -2.475; H 0.189 3.400 -1.724; O 0.871 3.923 -0.130; H 1.440 4.707 -0.108; H 0.219 4.038 0.602; O -0.477 -3.434 1.290; H -0.337 -4.001 2.063; H -0.654 -2.511 1.649; O 3.763 0.205 -1.539; H 3.833 -0.132 -0.625; H 4.336 0.986 -1.560; O -2.482 1.645 -2.115; H -3.361 1.983 -2.344; H -2.399 1.735 -1.134; O -5.308 -3.938 -0.059; H -6.047 -3.567 0.449; H -5.617 -3.926 -0.979; O -0.885 3.681 1.951; H -1.488 4.301 2.388; H -0.368 3.235 2.665; O 2.890 -1.434 3.773; H 1.988 -1.070 3.956; H 3.456 -1.063 4.466"}], "notes_on_the_results": {"doubts": ["[Cd(HO₂)(H₂O)₅]⁺: It has an imaginary wavenumber of 104i cm⁻¹, which was counted as real, so it may not be a minimum."]}, "run_times": ["a search by a learned potential (OrbMol-v2, with a cheap continuum), with single points by B3LYP-D4 in C-PCM water in PySCF, 4 runs (3 to 25 atoms): 18 to 315 s each on 8 vCPUs (AMD EPYC).", "relaxation of the likeliest forms by B3LYP-D4 in C-PCM water, in PySCF, 7 runs (16 to 25 atoms): 116 to 595 s each on 8 vCPUs (AMD EPYC, Intel Xeon).", "a search by a learned potential (OrbMol-v2, with a cheap continuum), with single points and forces by B3LYP-D4 in C-PCM water in PySCF, 3 runs (22 to 25 atoms): 228 to 408 s each on 8 vCPUs (AMD EPYC, Intel Xeon).", "relaxation of the likeliest forms by B3LYP-D4 in C-PCM water, in PySCF, 2 runs (3 atoms): 17 to 31 s each on 4 vCPUs (AMD EPYC).", "vibrations by B3LYP-D4 in C-PCM water, in PySCF, 2 runs (3 atoms): 5 to 7 s each on 4 vCPUs (AMD EPYC).", "def2-TZVPD single points in PySCF, in four functionals in SMD water, and in ωB97M-V also in C-PCM and a vacuum, 13 runs (3 to 22 atoms): 11 to 741 s each on 4 vCPUs (AMD EPYC, Intel Xeon).", "vibrations by B3LYP-D4 in C-PCM water, in PySCF, 7 runs (16 to 22 atoms): 158 to 408 s each on 16 vCPUs (AMD EPYC, Intel Xeon).", "a search of outer waters by a learned potential (OrbMol-v2, with a cheap continuum), 10 runs (39 to 58 atoms): 526 to 1,104 s each on 32 vCPUs (AMD EPYC, Intel Xeon).", "relaxation with outer waters by B3LYP-D4 in C-PCM water, in PySCF, 10 runs (39 to 58 atoms): 289 to 1,111 s each on 16 vCPUs (AMD EPYC, Intel Xeon).", "def2-TZVPD single points in PySCF, in three functionals in SMD water, 3 runs (58 atoms): 701 to 1,432 s each on 32 vCPUs (AMD EPYC).", "def2-TZVPD single points in PySCF, in three functionals in SMD water, 4 runs (55 atoms): 931 to 1,114 s each on 16 vCPUs (AMD EPYC).", "vibrations with outer waters by B3LYP-D4 in C-PCM water, in PySCF, 9 runs (39 to 58 atoms): 663 to 2,785 s each on 32 vCPUs (AMD EPYC).", "def2-TZVPD single points in PySCF, in three functionals in SMD water, 3 runs (39 atoms): 1,070 to 1,214 s each on 8 vCPUs (AMD EPYC).", "a search for forms with more bound waters by a learned potential (OrbMol-v2, with a cheap continuum), with single points by B3LYP-D4 in C-PCM water in PySCF (22 atoms): 84 s on 8 vCPUs (AMD EPYC)."]}